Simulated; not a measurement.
{"title": "Diffusion of Cr through PtAl₂, by Al vacancies", "series": ["Cr in intermetallic compounds, on a host atom's site", "Guests in PtAl₂, on the Al site"], "method": "Plane-wave PAW DFT in our DFT code, in a neutral periodic cell of the ideal crystal, of fixed size, at 0 K, with no zero-point energy or spin–orbit coupling. The learned potential PET-OMat-S 1.0 proposed starting structures, and gives none of the values. r²SCAN relaxed them with quicker settings: a 2×2×2 k-mesh, a smearing of 0.2 eV, coarser grids, larger cores for a host's late metals, and plane waves that fade out around 390 eV. r²SCAN's energies are single points at those structures, on a 6×6×6 mesh (interpolated from a coarser one) with that cutoff at 570 eV and a search for lower electronic and magnetic states, and are extrapolated from a smearing of 0.1 eV to none. PBEsol, RPBE and optB86b-vdW gave single points on the coarse mesh, with spin only where r²SCAN has moments and with those structures stretched to each one's own lattice, and take r²SCAN's correction for the mesh.", "search": "The potential found 10 forms and tried 58 paths between them. r²SCAN then made 11 relaxations, screened the saddles that could matter by single points, and made 11 climbing-image elastic bands, from bent starts. No saddle's vibrations were calculated. The search allows one vacancy, within 5.4 Å of the guest, and at most one host atom on a wrong site, so it leaves out clusters of vacancies. This is diffusion through the perfect lattice, while in a real film grain boundaries are often much faster.", "definitions": "The migration barrier is the highest saddle of the lowest path found on which the guest can travel without end, over the defect's lowest form. The pair has to travel as a whole, so the vacancy must also get round the guest, or leave it and come back. A binding energy is positive where the two attract. The activation energies are the highest saddle over the lone guest on its site, with and without the cost of making the vacancy, and hold at low temperature while few guests are paired. But where a vacancy costs less than the binding energy, most guests on these sites are paired in equilibrium, so the one with equilibrium vacancies counts from the pair, and equals the migration barrier. Clusters aren't allowed for. A guest that prefers another sort of site has to pay that difference too. A removed host atom goes to a reservoir at either of two limits. Each is where the host meets that pure element (face-centred cubic Pt; face-centred cubic Al) or, if that comes first, where the other element's vacancies cost nothing. Each method has its own limits, which are named as in r²SCAN. These are outer bounds, which ignore antisites, the host's other compounds and any that the guest would form. A relaxation volume is by how much the defect would swell a free crystal, and directions are on the conventional cell's three axes.", "known_errors": "Against measurements, the main method's activation energies with equilibrium vacancies, taken at a pure element's chemical potential or midway between the two and not at these records' narrower limits, were 51% off on average (2.25 eV, and at worst 101% too high, for Mo in MoSi₂) for 10 cases in TiC, ZrC, NbC, NiAl, MoSi₂, TiSi₂, CoSi₂ and TiN, and 9 were too high. That misses our mark for the values. The other functionals erred alike. The cell's size and the search's limits explain a part. The rest, which wasn't tested, is probably that real samples are off stoichiometry, and diffuse by clusters of defects or along boundaries. So diffusion in a real film may be many decades faster. The barrier wasn't checked apart from the other terms. In tests, a final mesh 1.6 times as dense moved 9 barriers by 0.01 eV on average (0.4% of their size, and 0.03 eV at most), and 21 vacancies' formation energies by 0.03 eV on average (1.4% of their size, and 0.13 eV at most). Cells of twice the size moved 14 barriers by 0.09 eV on average (3.0% of their size, and 0.39 eV at most), and 12 vacancies' formation energies by 0.07 eV on average (2.3% of their size, and 0.29 eV at most). VASP in our DFT code's place moved 7 barriers by 0.01 eV on average (0.3% of their size, and 0.02 eV at most), and 4 vacancies' formation energies by 0.01 eV on average (0.3% of their size, and 0.02 eV at most). The search can miss a lower path or form. Of 53 routes that a test searched again, twice as hard and with other potentials, 4 ended with a saddle or a resting form over 0.1 eV lower, and 2 with one that much higher, by up to 23% of the barrier. Binding energies are less sure in proportion. The denser mesh moved 7 of them by 0.03 eV on average (9% of their size, and 0.06 eV at most), and the larger cells moved 10 by 0.04 eV (10%, and 0.14 eV at most).", "host": {"name": "PtAl₂", "structure": "fluorite", "space_group": "Fm-3m (225)", "r²SCAN lattice constants, Å": [5.906, 5.906, 5.906], "r²SCAN bulk modulus, GPa": 141, "supercell": "96 sites, at least 11.81 Å from their images", "formation energy, eV per atom": {"r²SCAN": -0.97, "PBEsol": -0.87, "RPBE": -0.88, "optB86b-vdW": -0.88}, "r²SCAN mean Bader charges, e": {"Pt": -4.03, "Al": 2.02}, "r²SCAN chemical potentials, in eV from the pure elements'": {"Pt-rich": {"Pt": 0.0, "Al": -1.45}, "Al-rich": {"Pt": -2.9, "Al": 0.0}}}, "values": {"migration barrier, eV": {"r²SCAN": 1.01, "PBEsol": 0.93, "RPBE": 0.87, "optB86b-vdW": 0.9}, "vacancy's formation energy, eV": {"against pure Al": {"r²SCAN": 2.47, "PBEsol": 2.51, "RPBE": 2.12, "optB86b-vdW": 2.34}, "Pt-rich": {"r²SCAN": 1.02, "PBEsol": 1.21, "RPBE": 0.8, "optB86b-vdW": 1.01}, "Al-rich": {"r²SCAN": 2.47, "PBEsol": 2.51, "RPBE": 2.12, "optB86b-vdW": 2.34}}, "activation energy with equilibrium vacancies, eV": {"Pt-rich": {"r²SCAN": 2.05, "PBEsol": 2.15, "RPBE": 1.7, "optB86b-vdW": 1.93}, "Al-rich": {"r²SCAN": 3.5, "PBEsol": 3.45, "RPBE": 3.02, "optB86b-vdW": 3.26}}, "binding energy of the lowest pair, eV": {"r²SCAN": -0.02, "PBEsol": -0.02, "RPBE": -0.02, "optB86b-vdW": -0.02}, "activation energy at a fixed concentration of vacancies, eV": {"r²SCAN": 1.03, "PBEsol": 0.95, "RPBE": 0.89, "optB86b-vdW": 0.92}, "r²SCAN binding energy of a pair 5.11 Å apart, eV": -0.05, "the path's highest hop that moves the guest": {"in which": "the guest moves 2.34 Å", "its top over the lowest pair, eV": {"r²SCAN": 0.75, "PBEsol": 0.85, "RPBE": 0.68, "optB86b-vdW": 0.78}}, "directions": "That barrier is for travel in all three dimensions.", "agreement": "r²SCAN, PBEsol, RPBE and optB86b-vdW put the migration barrier from 0.87 to 1.01 eV, a spread of 14% of r²SCAN's value."}, "rates": {"about": "Each is log₁₀ of a rate in s⁻¹, as ν exp(−E/kT) with that functional's energy. ν is 4.6 THz, the frequency in a sine-shaped well of the limiting hop's r²SCAN height, length and mass. That leaves out the entropy and the number of equivalent hops, which can add two or more decades, and an error of 0.1 eV is 0.75 decades at 400 °C.", "one pair's passages over the highest saddle": {"100 °C": {"r²SCAN": -1.0, "PBEsol": 0.1, "RPBE": 0.9, "optB86b-vdW": 0.5}, "400 °C": {"r²SCAN": 5.1, "PBEsol": 5.7, "RPBE": 6.1, "optB86b-vdW": 5.9}, "800 °C": {"r²SCAN": 7.9, "PBEsol": 8.3, "RPBE": 8.6, "optB86b-vdW": 8.4}}}, "the lowest form, in r²SCAN": {"form": "The guest is on a site of Al, 0.03 Å from its centre. Empty site: Al (4.2 Å from the guest).", "guest's nearest atoms' distances, Å": {"Pt": [2.58, 2.58, 2.6, 2.6], "Al": [2.93, 2.93, 2.94, 2.95, 2.97, 2.97]}, "guest's Bader charge, e": 0.89, "guest's Bader volume, Å³": 12.7, "guest's moment, μB": 3.42, "relaxation volume, Å³": -4.2, "atoms around the guest (x y z from it, Å)": "Pt -1.48 1.51 -1.48; Pt 1.51 -1.47 -1.48; Pt -1.49 -1.49 1.52; Pt 1.50 1.50 1.50; Al 0.00 -2.93 0.02; Al -2.93 0.00 0.02; Al -0.01 -0.02 2.94; Al 0.02 0.02 -2.95; Al 2.97 0.01 0.01; Al 0.01 2.97 0.01"}, "the highest saddle, in r²SCAN": {"on a hop in which": "an atom of Al moves 2.92 Å", "that atom's nearest atoms' distances, Å": {"Pt": [2.42, 2.42, 3.06, 3.12], "Cr": [2.86], "Al": [2.9, 2.93, 2.93]}, "guest's nearest atoms' distances, Å": {"Pt": [2.58, 2.59, 2.61, 2.62], "Al": [2.86, 2.93, 2.93, 2.94, 2.96, 2.99]}, "guest's Bader charge, e": 0.85, "guest's Bader volume, Å³": 12.8, "guest's moment, μB": 3.45, "relaxation volume, Å³": -2.1, "atoms around the guest (x y z from it, Å)": "Pt 1.40 -1.55 -1.51; Pt 1.53 1.49 1.46; Pt -1.48 1.50 -1.53; Pt -1.51 -1.40 1.62; Al -1.46 -2.38 -0.59; Al 2.93 -0.05 -0.03; Al -2.93 0.04 0.00; Al 0.03 2.94 -0.03; Al 0.06 0.03 2.95; Al -0.02 -0.02 -2.99"}, "path": {"about": "Energies here are r²SCAN's with the quicker settings, over form A, which is the lowest with the final ones. These hops can be repeated without end, and each round advances the guest by 2.09 Å along [1 -1 0] on average.", "forms": {"A": {"energy, eV": 0.0, "form": "The guest is on a site of Al, 0.03 Å from its centre. Empty site: Al (4.2 Å from the guest)."}, "B": {"energy, eV": 0.06, "form": "The guest is on a site of Al, 0.09 Å from its centre. Empty site: Al (2.9 Å from the guest)."}, "C": {"energy, eV": 0.28, "form": "The guest lies off the sites, 2.39 Å from the nearest. Empty sites: Al (2.4 Å from the guest), Al (2.4 Å from the guest)."}}, "hops": [{"from": "A", "to": "B", "in which": "an atom of Al moves 2.92 Å", "top, eV": 1.01}, {"from": "B", "to": "C", "in which": "the guest moves 2.34 Å", "top, eV": 0.84}, {"from": "C", "to": "B", "in which": "the guest moves 2.34 Å", "top, eV": 0.84}, {"from": "B", "to": "A", "in which": "an atom of Al moves 2.92 Å", "top, eV": 1.01}]}, "run_times": ["r²SCAN relaxation of the perfect supercell, in our DFT code (96 atoms): 54 s on 16 vCPUs (Intel Xeon).", "r²SCAN single points at the full cutoff, on the fine mesh with a search for lower electronic states, and on the coarse mesh, in our DFT code, 8 runs (95 to 96 atoms): 25 to 35 s each on one H100.", "single points in PBEsol, RPBE, optB86b-vdW, in our DFT code, 4 runs (95 to 96 atoms): 12 to 80 s each on one H100.", "relaxations of a reference crystal or molecule in each functional, in our DFT code, 8 runs (1 to 3 atoms): 6 to 27 s each on 8 vCPUs (AMD EPYC, AMD EPYC 9755).", "a search for forms and paths with the learned potential PET-OMat-S 1.0, which only proposes structures (95 atoms): 654 s on 8 vCPUs (AMD EPYC).", "a stretch of the search for the lowest path, which is many r²SCAN relaxations and elastic bands, in our DFT code (95 atoms): 210 s on one H100.", "a search for single sites' forms with the learned potential PET-OMat-S 1.0, which only proposes structures, 2 runs (95 to 96 atoms): 51 to 190 s each on 4 vCPUs (AMD EPYC, Intel Xeon).", "r²SCAN relaxations of one site, in our DFT code, 2 runs (95 to 96 atoms): 23 to 119 s each on 8 vCPUs (AMD EPYC, AMD EPYC 9755)."]}